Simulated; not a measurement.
{"formula": "Bi2PdO5", "space_group": "Pnma", "property": "relaxed structure and formation energy", "method": {"name": "r²SCAN", "program": "dft", "known_error": "On oxides and halides in our tests, it missed measured formation enthalpies by 0.07 eV per atom and volumes by 1% on average. Its competing phases and elements may have used any of our builds. Put on one zero, their energies agreed within 0.13 meV per atom in nine of ten, but about one magnetic run in fifty ended in another state."}, "notes": ["A learned potential took the relaxation's first steps, and DFT finished it. No distortion of lower symmetry was looked for, except any that an order of spins or orbitals brings, so the crystal may be unstable against one.", "The values with spin–orbit coupling rest on a further run, with no atom moved. All the others leave it out. In our tests on four compounds of Pb, formation energies lay 0.12 eV per atom below measured enthalpies on average without the coupling, and 0.03 below with it.", "The hull is built from a list of measured and predicted phases of these elements, in the same method. Most of those were relaxed by a learned potential and then loosely by DFT, which in a few left the potential's cell as it was.", "In our tests the cohesive energies of 22 transition metals missed by 0.4 eV per atom on average, and a compound carries its elements' errors in proportion.", "Without spin–orbit coupling, which lowers free atoms of Tl, Pb, Bi and Po, the cohesive energy is too high.", "A label such as Bi1 counts that element's sites, in the structure's order.", "Our list of phases has no other structure of this formula, so none was compared."], "caution": "Some of these results are doubtful; see the notes after them.", "values": {"formation_energy_eV_per_atom": -0.912, "energy_above_hull_meV_per_atom": 106, "cohesive_energy_eV_per_atom": 3.77, "band_gap_eV": 0.22, "gap_is_direct": false, "least_direct_gap_eV": 0.5, "density_g_per_cm3": 8.42, "volume_Å3_per_atom": 14.9, "magnetic_order": "none", "formation_energy_with_spin_orbit_eV_per_atom": -0.806, "band_gap_with_spin_orbit_eV": 0.22, "least_direct_gap_with_spin_orbit_eV": 0.5, "dimensions_of_bonding": 3, "is_polar": false, "nearest_neighbours_Å": {"Pd–O": 1.94, "Bi–O": 2.11}, "neighbours": {"Bi1": "6 O (5 at 2.13 to 2.44 and 1 at 2.82 Å) [1 more O at 3.36 Å]", "Bi2": "6 O at 2.11 to 2.81 Å", "Pd": "6 O at 1.94 to 2.07 Å [PdO₆ octahedron, angles 80 to 100°]", "O1 and O2": "1 Pd at 1.94 to 1.96 Å and 2 Bi at 2.29 to 2.31 Å", "O3": "1 Pd at 2.05 Å and 3 Bi (1 at 2.13 and 2 at 2.54 Å)", "O4": "4 Bi (1 at 2.11, 2 at 2.44 and 1 at 2.81 Å)", "O5": "3 Pd (2 at 1.97 and 1 at 2.07 Å) and 1 Bi at 2.82 Å"}, "shortest_distances_of_other_pairs_Å": {"Pd–Pd": 3.09, "Bi–Pd": 3.49, "Bi–Bi": 3.6}, "lowest_mixture_of_other_formulas": [{"formula": "Bi3Pd3O11", "space_group": "Pn-3", "share_of_atoms": 0.58, "formation_energy_eV_per_atom": -0.884, "structure_is_by_analogy": true}, {"formula": "Bi2O3", "space_group": "P2_1/c", "share_of_atoms": 0.341, "formation_energy_eV_per_atom": -1.284, "structure_is_from": "the Materials Project"}, {"formula": "BiPd2O4", "space_group": "P-1", "share_of_atoms": 0.08, "formation_energy_eV_per_atom": -0.861, "structure_is_from": "the Materials Project"}], "energy_above_that_mixture_meV_per_atom": 106}, "structure": {"cell": {"a": 8.382, "b": 3.838, "c": 14.818}, "sites": [["Bi", "4c", 0.1523, 0.25, 0.0669], ["Bi", "4c", 0.199, 0.25, 0.7543], ["Pd", "4c", 0.0684, 0.25, 0.4278], ["O", "4c", 0.1925, 0.25, 0.3155], ["O", "4c", 0.2669, 0.25, 0.4955], ["O", "4c", 0.3631, 0.25, 0.1476], ["O", "4c", 0.3957, 0.25, 0.6651], ["O", "4c", 0.4275, 0.25, 0.9574]], "relaxed_in": "r²SCAN", "before_relaxation": {"source": "a calculated one from the Alexandria database", "space_group": "Pnma", "cell": {"a": 7.985, "b": 3.918, "c": 15.396}, "sites": [["Bi", "4c", 0.1453, 0.25, 0.0771], ["Bi", "4c", 0.1732, 0.25, 0.7573], ["Pd", "4c", 0.087, 0.25, 0.4314], ["O", "4c", 0.2396, 0.25, 0.3258], ["O", "4c", 0.2937, 0.25, 0.5036], ["O", "4c", 0.3817, 0.25, 0.1518], ["O", "4c", 0.4156, 0.25, 0.6746], ["O", "4c", 0.4158, 0.25, 0.9639]]}}, "notes_on_the_results": {"notes": ["With a gap as narrow as this crystal's, r²SCAN can put the wrong valley lowest, as it does in Ge.", "The crystal's relaxation moved far from the starting structure.", "Through its 6 O, Bi1 shares edges with 4 Bi and 3 Pd, and corners with 2 Bi (Bi–O–Bi 114°). Through its 6 O, Bi2 shares edges with 4 Bi, and corners with 4 Bi (Bi–O–Bi 114 to 116°) and 4 Pd. Through its 6 O, Pd shares edges with 3 Bi and 2 Pd, and corners with 4 Bi and 2 Pd (Pd–O–Pd 154°).", "The formation energy is relative to rhombohedral Bi, fcc Pd (ferromagnetic in r²SCAN, unlike the real metal; the moments lower that metal by about 10 meV per Pd atom) and O₂ molecules.", "No moments survive from a start with parallel spins.", "The band gap is indirect, from a point near k = (0, 0.43, 0.25) to a point near k = (0.28, 0, 0). The least direct gap lies at Γ. Here k is in the reciprocal axes of the conventional cell.", "Spin–orbit coupling changes the gap by at most a third, and on average narrows the direct gaps by under a third of the least one, so the bands are taken not to be inverted by it. Its band edges weren't searched for again with spin–orbit coupling, so its gap with that may be too wide.", "In r²SCAN, a gap as narrow as this crystal's is often half the real one, or less."]}, "run_times": {"relaxation_and_ground_state": ["The learned potential PET-MAD, first guess at the structure, which DFT may not use (32 atoms): 33 s on 4 vCPUs (AMD EPYC).", "r²SCAN single point, 3 runs (32 atoms): from 27 s (30 k-points, light settings) to 60 s (24 k-points, spin-polarised) on 4 vCPUs (Intel Xeon), summing to 2.2 min.", "r²SCAN single point, 3 runs (32 atoms): from 8 s (30 k-points, spin-polarised, light settings) to 17 s (96 k-points) on 16 vCPUs (AMD EPYC), summing to 38 s.", "r²SCAN relaxation (32 atoms, 84 k-points, 10 steps): 30 s on 16 vCPUs (AMD EPYC).", "r²SCAN single point with band energies, 2 runs (32 atoms, 60 k-points): 11 s (bands at 19 k-points) and 26 s (bands at 76 k-points) on 16 vCPUs (AMD EPYC).", "r²SCAN+SOC single point with band energies (32 atoms, 30 k-points, bands at 12 k-points): 47 s on 16 vCPUs (Intel Xeon).", "Together these used 52 vCPU-minutes."]}}